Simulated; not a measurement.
{"material": "amorphous SiO₂/largely crystalline HfO₂ with an oxide layer of 75% Sm and 25% Ga", "family": "dipole layers between amorphous silica and largely crystalline hafnia", "design": {"dopant": "Sm", "codopant": "Ga", "share": 25}, "added_cations_1e14_per_cm2": {"Ga": 1.81, "Sm": 5.44}, "method": "Learned potentials made this structure. NEP89 quenched the two films, and PET-MAD relaxed them, and then, with every mass set to 25 u, melted the middle of the stack at 5000 K, held it at 3200 K for 4.5 ps, cooled it to 1400 K in 9 ps and then to 100 K, and relaxed it. r²SCAN in our DFT code at 500 eV (PAW, Γ point, dipole correction) then relaxed it for up to 12 steps, towards 0.12 eV/Å. Atoms tagged 0 stayed where the potentials put them, and those tagged 2 moved as one body. The undoped stacks' and crystalline oxides' values were calculated beforehand in our DFT code, with the same PAW files. A threshold shift is the vacuum step of a blank, which is the same stack with a layer of HfO₂, less this stack's. The learned potential is poor for open 4f shells, so it melted Y in place of Sm, and only the DFT relaxation tells the two apart. There Sm is trivalent, with its 4f electrons held in the core, so their levels are left out of the gap.", "check_against_measurements": "This method missed its check: for six elements, differences between mean shifts were 0.32 V off, where 0.25 was allowed and predicting no change gives 0.44. That supports a large change's direction, and not its size. The other quantities are unchecked. No measured shift was compared for Ga. No measured shift was compared for Sm.", "limits": "There is no silicon channel, gate metal or fixed charge, and the layer was put at the interface by hand. The potentials have no explicit long-range electrostatics. PET-MAD's energies favour large dipoles more than r²SCAN's do, so it probably exaggerates differences between layers. The slab's free faces can set its gap. The melt's height is fixed by an assumed volume for each oxide, which the added thickness mostly repeats.", "note": "This is one small glass. Its step scatters from glass to glass by 0.6 to 1.2 V, depending on the layer, so only the mean of many is a prediction. A state's shares are as our DFT code divides it among the atoms, and another division would give other shares.", "caution": "Some of these results are doubtful; see the notes after them.", "zero_of_the_shifts": "The blank only adds HfO₂ to HfO₂, which should shift nothing, yet its vacuum step lies 0.26 ± 0.05 V from that of the stack with no layer, for an unknown cause. So the zero of these shifts is unsure by about that much, and those from the blank were mostly more negative than the measured ones.", "threshold_shift_of_all_cells_V": {"mean": -0.354, "standard_error": 0.072, "cells": 126, "mean_from_the_stack_with_no_layer": -0.102}, "r2SCAN": {"vacuum_step_hafnia_less_silica_eV": -0.843, "slab_gap_eV": 4.082, "highest_filled_state_shares": {"Si": 0.0, "O": 0.95, "Hf": 0.04, "Sm": 0.0, "Ga": 0.01}, "lowest_empty_state_shares": {"Si": 0.01, "O": 0.52, "Hf": 0.35, "Sm": 0.04, "Ga": 0.08}, "threshold_shift_V": -1.09, "largest_force_left_eV_per_angstrom": 0.076, "dopants": {"Ga": {"effective_coordination_number": 3.39, "oxygen_bond_angstrom": 1.846, "share_of_its_oxygens_on_Si": 0.29, "share_of_its_oxygens_on_Hf": 0.57}, "Sm": {"effective_coordination_number": 5.42, "oxygen_bond_angstrom": 2.309, "share_of_its_oxygens_on_Si": 0.44, "share_of_its_oxygens_on_Hf": 0.67}}, "Si_O_Si_bridges": 39, "oxygens_on_one_Si": 18, "O_O_bonds": 0}, "structure_from_the_learned_potentials": {"cell_angstrom": [10.5, 10.5, 29.0], "elements": "Si O O O O Si Si O O O Si O Si O O Si Si O Si Si O O O O O O O Si O O Si O O O O O O O Si O Si Si O O Si O Si O O O O Si O O O O Si O O O Si O O Si O O Si O O Si Si Si O Hf Hf O O O O O O O O Hf O Hf O O O O O Hf O Hf O Hf O O O O O Hf Hf O O Hf Hf O O O O O Hf Hf O O O O Hf Hf O O O O Hf Hf O O O O Hf Hf O O Hf Hf O Hf Hf O O O Hf O O O Sm Ga O O Ga Sm Sm O O O O Sm Sm O O O O Sm", "tags": "00000101101101110010101010110010110000110110010101101101111000011010010022122212111111222121212112212111221211122211112212211211122222211221221111111111111111111111", "positions_angstrom": [[2.89, 8.423, 5.684], [7.888, 6.806, 6.032], [8.286, 2.009, 7.01], [9.665, 8.575, 5.536], [4.387, 8.602, 5.108], [1.406, 2.935, 14.482], [6.776, 9.222, 8.565], [4.265, 3.979, 9.366], [4.037, 0.407, 12.481], [8.072, 8.752, 7.701], [8.461, 9.667, 11.835], [10.351, 6.734, 10.244], [1.938, 3.24, 6.75], [6.936, 0.188, 9.172], [5.71, 6.694, 11.971], [9.226, 5.641, 9.821], [1.843, 8.073, 8.225], [3.144, 2.26, 6.271], [6.898, 7.231, 11.019], [1.388, 6.0, 6.225], [5.767, 2.167, 10.473], [4.971, 0.527, 5.518], [1.386, 9.864, 13.676], [1.742, 9.541, 5.326], [9.775, 4.239, 10.364], [8.966, 5.626, 8.22], [7.775, 5.994, 10.476], [4.782, 0.222, 13.937], [0.643, 9.047, 7.683], [0.4, 2.81, 6.446], [9.736, 1.032, 9.983], [2.182, 4.626, 5.988], [3.893, 6.19, 13.912], [0.376, 1.829, 13.873], [7.006, 9.18, 5.273], [5.868, 2.868, 5.963], [1.496, 6.551, 7.757], [10.315, 5.756, 5.928], [2.166, 9.732, 15.095], [6.642, 6.54, 14.462], [8.16, 8.385, 6.107], [6.991, 1.087, 10.478], [5.685, 4.379, 13.397], [10.125, 0.452, 6.056], [8.85, 5.644, 6.596], [0.119, 1.714, 11.139], [0.329, 9.528, 6.146], [2.042, 7.984, 9.827], [4.987, 1.571, 8.022], [8.358, 1.948, 10.234], [1.571, 6.931, 12.305], [9.874, 1.693, 7.028], [9.329, 10.016, 10.44], [7.146, 0.174, 11.777], [2.157, 7.042, 5.248], [6.415, 8.166, 9.751], [5.458, 5.992, 13.473], [2.166, 5.315, 10.306], [7.923, 8.15, 11.908], [5.635, 9.435, 7.438], [4.702, 1.822, 6.429], [6.578, 3.609, 8.324], [3.113, 8.473, 7.3], [1.415, 6.712, 10.729], [9.348, 9.953, 13.086], [1.97, 3.516, 8.335], [2.657, 3.871, 9.773], [10.328, 1.296, 8.512], [8.047, 4.34, 6.132], [5.335, 2.849, 9.003], [7.188, 3.207, 6.854], [5.518, 9.542, 5.825], [3.515, 2.219, 22.064], [0.015, 0.749, 23.457], [1.933, 6.443, 14.228], [7.011, 2.218, 22.069], [5.26, 4.706, 23.834], [5.266, 7.147, 23.885], [5.313, 8.846, 20.309], [5.267, 9.956, 23.83], [7.421, 1.354, 18.939], [1.064, 10.373, 16.121], [7.117, 9.026, 18.047], [3.545, 9.745, 19.652], [10.129, 1.314, 18.656], [0.144, 5.023, 19.862], [0.012, 4.747, 21.877], [0.009, 7.47, 22.072], [0.02, 9.998, 21.873], [5.003, 0.644, 19.176], [1.768, 9.953, 23.828], [8.419, 7.263, 15.023], [3.512, 4.747, 21.878], [3.657, 4.833, 19.764], [0.013, 2.221, 22.071], [8.668, 7.799, 18.405], [1.74, 8.779, 20.258], [3.513, 7.468, 22.074], [8.761, 4.706, 23.833], [8.722, 9.088, 15.648], [7.017, 7.466, 22.066], [9.964, 0.157, 14.83], [10.369, 4.819, 16.012], [1.657, 3.6, 20.214], [1.767, 1.894, 23.88], [3.516, 0.748, 23.455], [5.511, 2.491, 18.476], [8.759, 7.151, 23.892], [5.866, 9.642, 14.428], [1.157, 2.996, 16.082], [8.73, 9.151, 20.14], [3.519, 9.993, 21.874], [7.013, 6.0, 23.461], [8.761, 3.336, 22.359], [9.05, 3.583, 20.202], [2.278, 8.131, 15.367], [5.269, 5.946, 19.654], [10.059, 6.389, 14.513], [7.012, 0.751, 23.46], [8.763, 8.586, 22.357], [3.528, 8.759, 18.017], [1.761, 4.703, 23.833], [8.767, 9.959, 23.825], [1.884, 6.007, 19.301], [8.724, 2.833, 18.33], [1.762, 8.584, 22.357], [2.029, 0.61, 19.316], [10.463, 8.626, 18.268], [5.116, 3.405, 20.338], [5.261, 1.899, 23.887], [5.262, 3.338, 22.359], [5.266, 8.584, 22.358], [1.757, 7.145, 23.886], [7.014, 9.996, 21.876], [0.008, 5.999, 23.462], [6.804, 10.109, 19.762], [3.678, 3.469, 18.216], [1.764, 3.336, 22.357], [3.51, 5.998, 23.464], [8.395, 1.167, 15.42], [8.761, 1.899, 23.886], [7.014, 4.744, 21.878], [0.241, 10.122, 19.684], [8.712, 3.672, 16.35], [8.626, 6.214, 19.659], [8.375, 3.188, 13.08], [7.182, 2.996, 14.833], [9.387, 3.126, 11.697], [1.544, 5.889, 16.289], [5.558, 1.676, 13.995], [6.937, 5.206, 19.944], [6.821, 10.397, 16.203], [1.878, 0.957, 12.322], [2.776, 2.551, 13.738], [6.052, 1.979, 16.642], [8.845, 6.504, 16.822], [10.493, 4.151, 18.079], [4.523, 2.819, 12.465], [1.635, 2.426, 18.204], [6.99, 3.961, 18.557], [3.563, 0.053, 15.072], [2.706, 2.751, 10.94], [1.004, 4.471, 14.12], [1.873, 7.581, 17.658]]}, "structure_after_r2SCAN": {"cell_angstrom": [10.5, 10.5, 29.0], "elements": "Si O O O O Si Si O O O Si O Si O O Si Si O Si Si O O O O O O O Si O O Si O O O O O O O Si O Si Si O O Si O Si O O O O Si O O O O Si O O O Si O O Si O O Si O O Si Si Si O Hf Hf O O O O O O O O Hf O Hf O O O O O Hf O Hf O Hf O O O O O Hf Hf O O Hf Hf O O O O O Hf Hf O O O O Hf Hf O O O O Hf Hf O O O O Hf Hf O O Hf Hf O Hf Hf O O O Hf O O O Sm Ga O O Ga Sm Sm O O O O Sm Sm O O O O Sm", "tags": "00000101101101110010101010110010110000110110010101101101111000011010010022122212111111222121212112212111221211122211112212211211122222211221221111111111111111111111", "positions_angstrom": [[2.89, 8.423, 5.684], [7.888, 6.806, 6.032], [8.286, 2.009, 7.01], [9.665, 8.575, 5.536], [4.387, 8.602, 5.108], [1.53, 3.258, 14.435], [6.776, 9.222, 8.565], [4.29, 4.045, 9.267], [4.254, 0.629, 12.417], [8.072, 8.752, 7.701], [8.536, 9.814, 11.894], [10.426, 6.809, 10.227], [1.938, 3.24, 6.75], [6.974, 0.199, 9.15], [5.855, 6.875, 12.044], [9.298, 5.713, 9.808], [1.843, 8.073, 8.225], [3.144, 2.26, 6.271], [7.034, 7.348, 11.061], [1.388, 6.0, 6.225], [5.792, 2.203, 10.428], [4.971, 0.527, 5.518], [1.415, 10.079, 13.7], [1.742, 9.541, 5.326], [9.873, 4.313, 10.316], [8.966, 5.626, 8.22], [7.882, 6.091, 10.519], [4.97, 0.441, 13.874], [0.643, 9.047, 7.683], [0.4, 2.81, 6.446], [9.761, 1.124, 9.997], [2.182, 4.626, 5.988], [4.085, 6.549, 13.998], [0.479, 2.15, 13.845], [7.006, 9.18, 5.273], [5.868, 2.868, 5.963], [1.496, 6.551, 7.757], [10.315, 5.756, 5.928], [2.302, 10.054, 15.062], [6.871, 6.806, 14.535], [8.16, 8.385, 6.107], [7.023, 1.13, 10.434], [5.794, 4.677, 13.546], [10.125, 0.452, 6.056], [8.85, 5.644, 6.596], [0.164, 1.85, 11.106], [0.329, 9.528, 6.146], [2.106, 8.054, 9.807], [4.987, 1.571, 8.022], [8.373, 2.017, 10.197], [1.721, 7.082, 12.27], [9.874, 1.693, 7.028], [9.419, 10.119, 10.511], [7.189, 0.266, 11.761], [2.157, 7.042, 5.248], [6.466, 8.205, 9.782], [5.638, 6.29, 13.584], [2.237, 5.418, 10.261], [8.071, 8.275, 11.922], [5.635, 9.435, 7.438], [4.702, 1.822, 6.429], [6.578, 3.609, 8.324], [3.113, 8.473, 7.3], [1.489, 6.803, 10.721], [9.342, 10.18, 13.184], [1.97, 3.516, 8.335], [2.696, 3.97, 9.722], [10.328, 1.296, 8.512], [8.047, 4.34, 6.132], [5.328, 2.865, 8.98], [7.188, 3.207, 6.854], [5.518, 9.542, 5.825], [3.879, 2.765, 22.101], [0.378, 1.295, 23.494], [2.122, 6.777, 14.237], [7.374, 2.765, 22.105], [5.624, 5.252, 23.871], [5.63, 7.694, 23.922], [5.663, 9.367, 20.349], [5.63, 10.502, 23.867], [7.731, 1.864, 18.95], [1.248, 10.716, 16.115], [7.408, 9.497, 18.131], [3.9, 10.244, 19.678], [10.451, 1.78, 18.733], [0.514, 5.511, 19.899], [0.376, 5.293, 21.914], [0.373, 8.016, 22.108], [0.384, 10.544, 21.91], [5.338, 1.165, 19.249], [2.131, 10.499, 23.865], [8.634, 7.62, 15.089], [3.876, 5.294, 21.915], [4.032, 5.384, 19.812], [0.377, 2.768, 22.108], [8.98, 8.299, 18.414], [2.106, 9.262, 20.276], [3.877, 8.014, 22.111], [9.125, 5.252, 23.869], [8.919, 9.425, 15.772], [7.381, 8.012, 22.102], [10.08, 0.469, 14.869], [10.633, 5.209, 16.048], [2.015, 4.112, 20.255], [2.131, 2.441, 23.917], [3.88, 1.295, 23.492], [5.853, 3.012, 18.552], [9.123, 7.697, 23.928], [6.004, 9.835, 14.4], [1.345, 3.344, 16.041], [9.072, 9.651, 20.175], [3.883, 10.539, 21.91], [7.377, 6.546, 23.498], [9.125, 3.882, 22.396], [9.412, 4.098, 20.249], [2.512, 8.476, 15.34], [5.647, 6.481, 19.688], [10.297, 6.808, 14.564], [7.376, 1.297, 23.496], [9.126, 9.132, 22.393], [3.914, 9.331, 17.988], [2.124, 5.249, 23.87], [9.131, 10.505, 23.861], [2.244, 6.494, 19.347], [9.079, 3.302, 18.402], [2.126, 9.13, 22.393], [2.363, 1.079, 19.356], [10.772, 9.108, 18.302], [5.468, 3.944, 20.382], [5.625, 2.446, 23.924], [5.626, 3.885, 22.396], [5.63, 9.13, 22.394], [2.121, 7.691, 23.923], [7.377, 10.542, 21.913], [0.372, 6.545, 23.499], [7.15, 10.62, 19.814], [4.069, 4.058, 18.251], [2.128, 3.883, 22.394], [3.874, 6.544, 23.501], [8.549, 1.511, 15.459], [9.125, 2.445, 23.923], [7.378, 5.29, 21.914], [0.581, 10.597, 19.727], [9.015, 4.041, 16.401], [8.991, 6.734, 19.69], [8.417, 3.455, 13.002], [7.339, 3.44, 14.922], [9.488, 3.251, 11.688], [1.83, 6.235, 16.285], [5.751, 1.886, 14.031], [7.312, 5.73, 19.97], [6.854, 10.787, 16.247], [2.02, 1.149, 12.272], [2.897, 2.829, 13.71], [6.184, 2.449, 16.692], [9.088, 6.908, 16.88], [10.822, 4.636, 18.107], [4.709, 3.098, 12.454], [2.039, 2.92, 18.194], [7.352, 4.468, 18.595], [3.693, 0.369, 14.956], [2.79, 2.897, 10.908], [1.172, 4.812, 14.092], [2.217, 8.065, 17.665]]}, "notes_on_the_results": {"known_limit": "Where our DFT code holds a lanthanide's 4f shell in the core, it uses pslibrary's PAW files with an added f projector. That projector was set by agreement with VASP, so a repeat in VASP isn't wholly independent. "}, "run_times": ["melt and quench of 2 cells with the learned potential PET-MAD, 64 runs (164 atoms): 3,313 to 5,301 s each on 4 vCPUs (AMD EPYC, Intel Xeon).", "r²SCAN relaxation in our DFT code, 128 runs (164 atoms): 157 to 1,051 s each on 16 vCPUs (AMD EPYC, Intel Xeon).", "HSE06 single point in our DFT code, 4 runs (164 atoms): 526 to 1,251 s each on 16 vCPUs (AMD EPYC, Intel Xeon)."]}